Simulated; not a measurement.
{"formula": "Ir2S3", "space_group": "Pbcn", "property": "point defect", "of": {"defect": "As on S's site", "site": ["S", "8d", 0.1502, 0.1093, 0.391]}, "method": {"name": "r²SCAN supercell at one k-point, searched from several starting structures in PBEsol, corrected for its size, and set against HSE06's band edges", "program": "VASP 6.6.1, with our DFT code for the band edges and the permittivity, and pydefect 0.10.1 for the correction", "known_error": "Twenty-four acceptors' levels were 0.26 eV from measured ones on average, and mostly too deep; formation energies were 0.5 eV off for Schottky and Frenkel pairs, nearly all in halides, and a like calculation of neutral oxygen vacancies was 0.8 eV off."}, "notes": ["This method can miss carriers that trap themselves on low-spin Co in its oxides, so it may miss one on Ir here, and a shallow level may in truth be deep.", "Only the nearest neighbours are listed, so longer bonds may be left out."], "caution": "Some of these results are doubtful; see the notes after them.", "values": {"host_band_gap_eV": 1.78, "stable_charges": [0, -1], "transition_levels": [{"charges": "0/-1", "above_valence_band_eV": 0.04, "below_conduction_band_eV": 1.74, "kind": "shallow acceptor"}], "formation_energy_with_fermi_level_at_valence_band_top_eV": {"0": 1.94, "-1": 1.98}, "formation_energy_with_fermi_level_in_mid_gap_eV": 1.09, "growth_for_these_energies": {"favours_the_defect": "most", "chemical_potentials_from_elements_at_0_K_eV": {"As": -1.27, "S": -0.84}, "in_equilibrium_with": ["elemental Ir", "solid IrAsS (structure by analogy)"]}}, "structure": {"cell": {"a": 8.502, "b": 6.027, "c": 6.167}, "sites": [["Ir", "8d", 0.1078, 0.2493, 0.0297], ["S", "4c", 0, 0.5452, 0.25], ["S", "8d", 0.1502, 0.1093, 0.391]], "relaxed_in": "r²SCAN", "starting_structure": "a calculated one from the Materials Project"}, "ground_state": {"method": "r²SCAN", "program": "our DFT code", "energy_above_hull_meV_per_atom": 0, "magnetic_order": "none"}, "notes_on_the_results": {"notes": ["Charges from +1 to −1 were calculated, in a supercell of 80 atoms whose images lie 12.1 Å apart. There, at one mean-value k-point, away from Γ, VASP relaxed seven defect structures with PBEsol, and then, with r²SCAN, the best at each charge that the defect held. A relaxation stops, often at its first step in the second functional, once it is predicted to gain under 4 meV more in the first or 8 meV in the second, and that gain is counted. One that runs out of steps may have up to 50 meV left. The size correction (after Kumagai and Oba) uses a static permittivity of 16.7 to 18.4 by axis. Of two sites it is on the one that is lowest at a charge of −1, by 0.09 eV in PBEsol. Its other charges were started only there, and on another site its levels may differ.", "Aligned by the mean electrostatic potential, HSE06's valence-band top lies 0.42 eV below r²SCAN's, and its conduction-band bottom 0.32 eV above r²SCAN's, whose gap is 1.04 eV with the supercell's settings. These values leave out spin–orbit coupling, which narrows the ground state's gap by 0.04 eV. Unless it is said below, a deep level stays put while those edges move, so its depth changes by that edge's shift.", "The level (0/−1) is shallow: no deeper state of its hole was found by a search that began in PBEsol, and a hydrogen-like model with a calculated band mass of 0.85 free-electron masses binds it by roughly 0.037 eV.", "At a charge of −1, it has 4 Ir at 2.39 to 2.44 Å, where S had 4 Ir at 2.35 to 2.41 Å.", "With the Fermi level at the valence-band top, the formation energy is 2.04 eV at a charge of +1. By these runs that charge is never stable, and in a larger cell the defect may not keep it.", "Another form of this crystal is 1 meV per atom lower, so this one may be unstable to a distortion that this supercell can't hold.", "The remaining notes are on the crystal's structure and ground state.", "At its size, the gap in r²SCAN is typically 20 to 40% too narrow, by our tests, and can be under half the real one."]}, "run_times": {"this_property": ["Our DFT code, r²SCAN single point (20 atoms, 36 k-points): 16 s on 4 vCPUs (AMD EPYC).", "Our DFT code, HSE06 single point with band energies (20 atoms, 64 k-points, bands at 3 k-points): 4.0 min on 16 vCPUs (AMD EPYC).", "Our DFT code, r²SCAN single point with band energies (20 atoms, 64 k-points, bands at 4 k-points): 18 s on 4 vCPUs (AMD EPYC).", "Our DFT code, r²SCAN DFPT Γ-point phonons, permittivity and Born charges with their ground state (20 atoms, 72 k-points, further k-points of its own for the field's response): 2.4 min on 16 vCPUs (AMD EPYC).", "pydefect, finite-size charge corrections, 7 runs: 2 to 3 s each on 4 vCPUs, summing to 16 s.", "Its runs, timed or not, include those on the perfect crystal, and any on an element, but not those behind its hull of competing phases."]}}